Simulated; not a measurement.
{"formula": "BiCuOSe", "space_group": "P4/nmm", "property": "point defect", "of": {"defect": "Ni on Cu's site"}, "method": {"name": "r²SCAN supercell at one k-point, searched from several starting structures in PBEsol, relaxed in VASP, given its energies by single points in our DFT code, corrected for its size, and set against HSE06's band edges", "program": "VASP 6.6.1 for the supercells' structures, with our DFT code for their energies, our DFT code for the band edges and the permittivity, and pydefect 0.10.1 for the correction", "known_error": "Twenty-nine levels of Ti to Cu, nearly all in tetrahedral semiconductors, were 0.2 eV from measured ones on average, but both in gaps of over 3.5 eV were 0.8 too high; formation energies were 0.5 eV off for Schottky and Frenkel pairs, nearly all in halides, and a like calculation of neutral oxygen vacancies was 0.8 eV off. All those tests but the oxygen vacancies' had VASP's energies for the supercells, and not our DFT code's. The cells weren't relaxed again in our DFT code, which would usually change the energies only slightly. A capture's relaxation and emission peak are more sensitive to that."}, "notes": ["Charges from +3 to −1 were calculated, in a supercell of 64 atoms whose images lie 11.1 Å apart. There, at one mean-value k-point, away from Γ, VASP relaxed 25 defect structures with PBEsol, and then, with r²SCAN, the best at each charge that the defect held. A relaxation stops, often at its first step in the second functional, once it is predicted to gain under 4 meV more in the first or 8 meV in the second, and that gain is counted. One that runs out of steps may have up to 50 meV left. The size correction (after Kumagai and Oba) uses a static permittivity of 40 to 136 by axis.", "Where Ni has a partly filled d or f shell, its levels are less sure, since r²SCAN misplaces such a shell.", "The remaining notes are on the crystal's structure and ground state.", "The ground state's two gaps alone don't show whether spin–orbit coupling has inverted the bands.", "r²SCAN puts Cu's and Ag's filled d levels too high, so such a compound's gap is typically 0.6 to 1.1 eV too narrow, and can close.", "With spin–orbit coupling a gap in r²SCAN is usually too narrow, unless the bands are inverted, so it needn't be nearer the real one than the gap without."], "caution": "Some of these results are doubtful; see the notes after them.", "values": {"host_band_gap_eV": 1.13, "stable_charges": [1, 0, -1], "transition_levels": [{"charges": "+1/0", "above_valence_band_eV": 0.88, "below_conduction_band_eV": 0.25}, {"charges": "0/-1", "above_valence_band_eV": 1.07, "below_conduction_band_eV": 0.06}], "formation_energy_with_fermi_level_at_valence_band_top_eV": {"+1": -0.14, "0": 0.74, "-1": 1.81}, "formation_energy_with_fermi_level_in_mid_gap_eV": 0.43, "growth_for_these_energies": {"favours_the_defect": "most", "chemical_potentials_from_elements_at_0_K_eV": {"Ni": -0.25, "Cu": 0.0}, "in_equilibrium_with": ["elemental Cu", "solid Bi₂O₂Se from the Materials Project", "solid Bi₂Se₃ from the Materials Project", "solid NiO from the Materials Project"]}, "unpaired_electrons": {"+1": 2, "0": 1, "-1": 0}, "capture_of_a_carrier": {"charge_before": 0, "captures": "hole", "zero_phonon_line_eV": 0.88, "relaxation_energy_eV": null, "mean_phonon_energy_meV": null, "huang_rhys_factor": null, "classical_barrier_to_nonradiative_capture_eV": null, "emission_peak_if_radiative_eV": null, "emission_width_at_300_K_eV": null}}, "structure": {"origin_choice": 2, "cell": {"a": 3.916, "c": 9.035}, "sites": [["Bi", "2c", 0.25, 0.25, 0.3612], ["Cu", "2a", 0.75, 0.25, 0], ["O", "2b", 0.75, 0.25, 0.5], ["Se", "2c", 0.25, 0.25, 0.8276]], "relaxed_in": "r²SCAN", "starting_structure": "a calculated one from the Materials Project"}, "ground_state": {"method": "r²SCAN", "program": "our DFT code", "energy_above_hull_meV_per_atom": 0, "magnetic_order": "none"}, "notes_on_the_results": {"notes": ["Aligned by the mean electrostatic potential, HSE06's valence-band top lies 0.55 eV below r²SCAN's, and its conduction-band bottom 0.05 eV above r²SCAN's, whose gap is 0.54 eV with the supercell's settings. These values leave out spin–orbit coupling, which narrows the ground state's gap by 0.35 eV. Unless it is said below, a deep level stays put while those edges move, so its depth changes by that edge's shift.", "The formation energies and levels are from single points in our DFT code with r²SCAN, at the same k-point, on the structures that VASP relaxed: the perfect cell's and the defect's at charges of +3, +1, 0 and −1. The elements' energies are our DFT code's too, as the chemical potentials are. The structures, the spins, the orbitals that decide which states count and the relaxation that follows a capture are VASP's. So are r²SCAN's own gap and band edges above. Any other structure's energy is VASP's, plus the two codes' difference at the nearest of those charges.", "At a charge of +1, with two unpaired electrons and 63% of the atoms' spin on one Ni, it has 4 Se at 2.42 to 2.45 Å and 2 Cu at 2.72 Å, where Cu had 4 Se at 2.50 Å and 4 Cu at 2.77 Å (of which 2 Cu are now 2.97 Å away). At a charge of 0, with one unpaired electron and 63% of the atoms' spin on one Ni, it has 3 Se at 2.33 to 2.42 Å and 2 Cu at 2.51 Å, where Cu had 4 Se at 2.50 Å and 4 Cu at 2.77 Å (of which 2 Cu are now 3.41 Å away and 1 Se is now 3.47 Å away), and lies 0.9 Å off the site. At a charge of −1, it has 3 Se at 2.33 to 2.49 Å, 2 Cu at 2.50 Å and 1 Bi at 2.74 Å, where Cu had 4 Se at 2.50 Å and 4 Cu at 2.77 Å (of which 2 Cu are now 3.41 Å away and 1 Se is now 3.48 Å away), and lies 1.0 Å off the site.", "At a charge of 0 the defect can capture a hole from the valence-band top, which frees 0.88 eV. The energy that the atoms then give to phonons is uncertain, since before they move the captured carrier may lie partly in a band, so it isn't given, and nor is what follows from it. Any error in HSE06's gap passes into these energies. Transitions within Ni's own d or f shells weren't calculated.", "These numbers aren't settled, and are only for information. With the Fermi level at the valence-band top, the formation energy came out at 1.38 eV at a charge of +3.", "O₂ is taken as no richer than at 1000 K and 1 bar, and all else is at 0 K. With the Fermi level less than 0.14 eV above the valence-band top its energy is below zero, so it would form until it had pushed the Fermi level back.", "The level (0/−1) lies so near the conduction-band bottom that the charge −1 may not be stable. The charge 0 is stable by only 0.10 eV, which is within this method's error, so it may not be stable at all. Only the nearest neighbours are listed, so longer bonds may be left out."]}, "run_times": {"this_property": ["Our DFT code, r²SCAN single point (8 atoms, 64 k-points): 7 s on 4 vCPUs (Intel Xeon).", "Our DFT code, r²SCAN single point, 6 runs: from 6 s (8 atoms, 256 k-points) to 2.4 min (64 atoms, 1 k-point, spin-polarised, charged cell) on 4 vCPUs (Intel Xeon), summing to 6.2 min.", "Our DFT code, HSE06 single point with band energies (8 atoms, 147 k-points, bands at 6 k-points): 1.7 min on 16 vCPUs (Intel Xeon).", "Our DFT code, r²SCAN single point with band energies (8 atoms, 128 k-points, bands at 4 k-points): 8 s on 4 vCPUs (Intel Xeon).", "Our DFT code, r²SCAN DFPT Γ-point phonons, permittivity and Born charges with their ground state (8 atoms, 256 k-points, 1,014-point k-mesh for the density and further k-points of its own for the field's response): 2.1 min on 4 vCPUs (AMD EPYC 9R45).", "Our DFT code, r²SCAN DFPT Γ-point phonons with their ground state (8 atoms, 1,152 k-points): 6 s on one H100 GPU.", "pydefect, finite-size charge corrections, 28 runs: 1 to 3 s each on 4 vCPUs, summing to 67 s.", "Its runs, timed or not, include those on the perfect crystal, and any on an element, but not those behind its hull of competing phases."]}}